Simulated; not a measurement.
{"material": "amorphous Al₆₂Zr₃₈ oxide", "family": "amorphous high-κ oxides", "design": {"base": "Al", "second": "Zr", "second_percent": 38, "third": null, "third_percent": 0, "fourth": null, "fourth_percent": 0, "nitrogen": 0}, "nominal_atomic_percent": {"Al": 23.05, "O": 62.83, "Zr": 14.13}, "method": "One cell of this glass, which learned potentials quenched from the melt and DFT then relaxed. One cell's values scatter about the glass's. Springs kept the hot anions from pairing. So fast a quench leaves more disorder than a real glass has, and the composition may really crystallise or unmix. VASP then calculated the cells in r²SCAN+rVV10 at one k-point, without spin. A cell counts as relaxed if no force is over 0.15 eV/Å. A learned potential proposes how the ions follow a strain or a field, and directions in which it slides are pinned. That can leave one cell's modulus a fifth too high. The moduli are Voigt's averages, an upper bound. Neighbours are counted within 1.32 times the cation's usual distance to its three nearest anions, and their means are over the cations. The mean bond length averages each kind of bond's median. The formation energy is from the elements' crystals and molecules, whose runs had their own cutoff and k-meshes, with no correction. The electrons' responses are plain r²SCAN's. The spectrum is of independent electrons on a finer mesh, with the empty bands raised by HSE06's shift. Tauc's line is fitted where α is 30,000 to 200,000 per cm, and no gap is given where it ends well below the cells' lowest transitions. The index is at 633 nm, from ε∞ in a finite field, with that spectrum's dispersion.", "check_against_measurements": {"summary": "Against measurements on dense films and bulk glasses of oxides and oxynitrides, this method's mean error, and its root-mean-square error in a change, were: density 1% low and 5% (45 cases); Young's modulus 18% low and 21% (29 cases); index 1% high and 3% (34 cases); dielectric constant κ 3% low and 37% (76 cases); Tauc gap 13% low and 23% (31 cases, and 1 with no value). Over amorphous materials of all sorts, they were 1% high and 2% for 50 bond lengths, and 1% high and 13% for 53 coordination numbers. No formation energy or thermal conductivity was compared.", "properties": {"density": {"bar": "met", "least_change_taken_as_resolved": "12%"}, "Young's modulus": {"bar": "missed, with an error in a change of 21% (23% among films), against a bar of 11% and 64% for predicting no change", "least_change_taken_as_resolved": "26%"}, "refractive index": {"bar": "missed, with an error in a change of 4.1% among films, against a bar of 3.5% and 19% for predicting no change", "least_change_taken_as_resolved": "7%"}, "dielectric constant κ": {"bar": "missed, with an error in a change of 37% (45% among films), against a bar of 15% and 90% for predicting no change", "least_change_taken_as_resolved": "57%"}, "Tauc gap": {"bar": "missed, with an error in a change of 23%, against a bar of 9% and 39% for predicting no change", "least_change_taken_as_resolved": "26%"}, "mean bond length": {"bar": "missed, with an error in a change of 2.7% among films, against a bar of 2% and 22% for predicting no change", "least_change_taken_as_resolved": "4%"}, "mean coordination number": {"bar": "missed, with an error in a change of 13% (15% among films), against a bar of 10% and 69% for predicting no change", "least_change_taken_as_resolved": "17%"}}}, "known_limit": "In the comparison with measurements, five of nine films with much La or Zr had a calculated κ of 1.6 to 1.8 times the measured one, though two of LaLuO₃ had a third too little. So a rise in κ that comes from adding either may not be real.", "atoms_in_the_cell": {"Al": 24, "O": 64, "Zr": 14}, "density_g_per_cm3": 4.269, "youngs_modulus_gpa": 158.513, "mean_coordination": 5.421, "mean_bond_length_angstrom": 1.956, "formation_energy_ev_per_atom": -3.389, "bulk_modulus_gpa": 120.125, "shear_modulus_gpa": 61.916, "failures": [], "structure_from_the_learned_potential": {"cubic_cell_side_angstrom": 10.473, "positions_angstrom": {"Al": [[10.095, 5.907, 4.727], [4.58, 1.228, 1.001], [3.13, 8.751, 6.885], [0.293, 2.148, 7.877], [2.251, 1.073, 6.107], [1.595, 9.002, 1.663], [8.387, 2.92, 4.025], [3.091, 7.575, 9.626], [6.629, 6.821, 0.174], [8.265, 8.097, 5.327], [6.62, 0.271, 4.241], [8.834, 4.896, 1.404], [0.498, 2.89, 4.692], [5.567, 7.843, 4.651], [4.365, 8.533, 2.039], [4.401, 2.225, 8.528], [2.909, 2.802, 3.312], [2.504, 0.043, 9.389], [9.969, 3.902, 9.621], [6.536, 3.989, 9.415], [3.74, 0.005, 3.894], [9.315, 0.373, 3.236], [6.945, 5.544, 4.238], [0.067, 9.71, 7.212]], "O": [[1.101, 2.445, 6.255], [8.003, 0.913, 9.828], [8.593, 9.085, 0.632], [5.817, 2.847, 0.4], [8.982, 2.934, 7.637], [8.182, 9.693, 4.125], [0.903, 3.862, 8.441], [7.483, 1.463, 3.218], [1.43, 8.246, 6.755], [6.175, 4.95, 2.733], [6.346, 10.203, 8.309], [3.847, 3.759, 9.131], [4.081, 3.823, 4.205], [9.272, 8.446, 6.824], [4.154, 6.58, 8.621], [5.015, 1.379, 4.144], [6.645, 8.208, 6.098], [1.673, 0.717, 7.968], [7.246, 7.341, 3.649], [8.39, 3.544, 2.38], [1.485, 6.355, 4.171], [3.88, 1.992, 6.834], [5.798, 5.322, 10.411], [9.354, 5.538, 8.768], [8.184, 3.794, 10.312], [1.388, 3.695, 3.379], [3.915, 1.041, 9.78], [9.75, 1.758, 4.198], [0.106, 9.032, 8.946], [6.806, 5.075, 7.858], [5.361, 9.485, 3.986], [3.725, 2.58, 1.795], [3.052, 8.09, 0.831], [3.202, 10.048, 5.71], [0.02, 4.66, 0.699], [7.121, 3.768, 4.994], [0.619, 10.366, 5.631], [5.579, 5.938, 5.294], [3.233, 9.065, 8.652], [6.8, 7.634, 9.087], [9.587, 0.602, 7.781], [1.673, 6.58, 9.19], [9.688, 4.094, 4.969], [8.247, 6.111, 5.434], [3.959, 10.36, 2.009], [1.489, 10.254, 0.361], [9.816, 7.714, 4.395], [3.065, 5.048, 6.342], [0.564, 7.489, 1.597], [2.46, 1.38, 4.221], [5.759, 8.173, 0.937], [8.121, 6.464, 1.013], [3.127, 5.319, 2.062], [6.14, 2.602, 8.229], [10.42, 2.097, 9.723], [2.52, 9.034, 3.272], [6.851, 1.169, 5.823], [4.439, 7.255, 3.338], [9.401, 0.985, 1.54], [9.608, 5.768, 2.909], [4.143, 7.623, 6.043], [0.018, 5.914, 6.52], [0.066, 9.568, 2.831], [6.198, 0.456, 1.054]], "Zr": [[5.333, 2.702, 5.507], [6.822, 9.584, 10.134], [7.59, 1.133, 7.707], [1.087, 8.739, 4.627], [8.718, 4.758, 6.933], [9.955, 0.187, 10.179], [3.526, 5.801, 4.544], [2.59, 4.933, 8.2], [10.424, 7.137, 8.132], [4.848, 4.382, 1.502], [5.802, 6.829, 7.41], [7.652, 1.995, 1.155], [1.162, 5.598, 2.116], [8.981, 7.859, 2.369]]}}, "structure_relaxed_by_dft": {"cubic_cell_side_angstrom": 10.468, "positions_angstrom": {"Al": [[10.092, 5.898, 4.697], [4.593, 1.228, 1.012], [3.113, 8.75, 6.892], [0.305, 2.152, 7.882], [2.254, 1.085, 6.132], [1.592, 9.02, 1.68], [8.394, 2.908, 4.024], [3.079, 7.571, 9.656], [6.609, 6.815, 0.181], [8.244, 8.088, 5.306], [6.597, 0.278, 4.246], [8.804, 4.891, 1.412], [0.522, 2.878, 4.673], [5.585, 7.816, 4.612], [4.354, 8.531, 2.066], [4.426, 2.195, 8.527], [2.918, 2.807, 3.304], [2.511, 0.046, 9.401], [9.94, 3.905, 9.606], [6.539, 3.989, 9.408], [3.727, 0.013, 3.907], [9.296, 0.368, 3.233], [6.946, 5.534, 4.216], [0.028, 9.692, 7.196]], "O": [[1.097, 2.46, 6.258], [7.991, 0.902, 9.811], [8.581, 9.075, 0.628], [5.819, 2.826, 0.409], [8.991, 2.953, 7.67], [8.167, 9.694, 4.148], [0.921, 3.865, 8.466], [7.486, 1.456, 3.225], [1.42, 8.234, 6.751], [6.24, 4.944, 2.693], [6.328, 10.212, 8.3], [3.879, 3.714, 9.185], [4.075, 3.902, 4.131], [9.252, 8.433, 6.798], [4.152, 6.577, 8.658], [4.999, 1.397, 4.132], [6.62, 8.191, 6.094], [1.7, 0.762, 7.99], [7.214, 7.35, 3.654], [8.442, 3.506, 2.374], [1.498, 6.338, 4.168], [3.896, 2.005, 6.827], [5.807, 5.308, 10.397], [9.343, 5.533, 8.75], [8.167, 3.79, 10.309], [1.409, 3.719, 3.359], [3.947, 1.011, 9.781], [9.764, 1.744, 4.193], [0.091, 9.031, 8.926], [6.805, 5.075, 7.846], [5.341, 9.469, 3.98], [3.737, 2.575, 1.799], [3.04, 8.129, 0.849], [3.229, 10.061, 5.737], [10.455, 4.675, 0.685], [7.126, 3.76, 4.993], [0.648, 10.363, 5.651], [5.591, 5.925, 5.297], [3.206, 9.05, 8.655], [6.778, 7.637, 9.087], [9.589, 0.618, 7.751], [1.662, 6.579, 9.208], [9.692, 4.082, 4.943], [8.246, 6.1, 5.403], [3.95, 10.364, 2.024], [1.479, 10.258, 0.367], [9.8, 7.704, 4.374], [3.172, 4.946, 6.441], [0.561, 7.503, 1.604], [2.452, 1.41, 4.243], [5.736, 8.165, 0.944], [8.113, 6.466, 0.998], [3.061, 5.318, 1.618], [6.151, 2.612, 8.231], [10.392, 2.102, 9.723], [2.516, 9.043, 3.302], [6.823, 1.192, 5.818], [4.394, 7.205, 3.339], [9.389, 0.955, 1.538], [9.581, 5.773, 2.896], [4.095, 7.581, 6.052], [0.018, 5.904, 6.496], [0.074, 9.574, 2.844], [6.207, 0.447, 1.089]], "Zr": [[5.312, 2.745, 5.486], [6.802, 9.581, 10.134], [7.584, 1.145, 7.699], [1.066, 8.729, 4.628], [8.721, 4.757, 6.909], [9.949, 0.185, 10.17], [3.501, 5.849, 4.708], [2.625, 4.904, 8.296], [10.433, 7.123, 8.125], [4.844, 4.374, 1.495], [5.799, 6.822, 7.423], [7.657, 1.991, 1.15], [1.176, 5.58, 2.06], [8.991, 7.845, 2.339]]}}, "run_times": ["melt and quench on the learned potential PET-MAD-S 1.6 (with VASP's single points, to correct its pressure), 6 runs (97 to 102 atoms): 4,311 to 9,813 s each on 4 vCPUs (AMD EPYC).", "r²SCAN+rVV10 relaxation in VASP, 6 runs (97 to 102 atoms): 277 to 813 s each on 16 vCPUs (AMD EPYC).", "r²SCAN response to a field in VASP, 4 runs (97 to 102 atoms): 607 to 1,801 s each on 16 vCPUs (AMD EPYC, Intel Xeon).", "r²SCAN+rVV10 force constants in VASP, 4 runs (97 to 102 atoms): 388 to 607 s each on 16 vCPUs (AMD EPYC).", "r²SCAN+rVV10 elastic constants in VASP, 6 runs (97 to 102 atoms): 540 to 832 s each on 16 vCPUs (AMD EPYC, Intel Xeon).", "HSE06 levels in VASP, 4 runs (97 to 102 atoms): 161 to 235 s each on 16 vCPUs (AMD EPYC).", "r²SCAN optical spectrum in VASP, 4 runs (97 to 102 atoms): 603 to 843 s each on 16 vCPUs (AMD EPYC)."]}